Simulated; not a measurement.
{"formula": "SiSeS", "space_group": "Ima2", "property": "quasiparticle band gap", "method": {"name": "G₀W₀ from r²SCAN, without phonons or spin–orbit coupling, but for the values that name the coupling", "program": "dft", "known_error": "In our tests on 44 semiconductors without heavy atoms, none an oxide, G₀W₀ from r²SCAN missed the measured band gap by 0.15 eV on average, and was more often too wide."}, "notes": ["For the gap with spin–orbit coupling, each band edge is moved as the coupling moves it in r²SCAN.", "Excitons absorb light below this gap: by some tens of meV in a covalent semiconductor, by up to several tenths of an eV in an oxide, and by 1 to 4 eV where molecular ions or separate groups, such as NO₂⁻ or VO₄³⁻, hold them.", "The DFT code gives the quasiparticle levels, and our own scripts extrapolate them in plane waves and k-points and interpolate them onto a denser mesh of k-points.", "Coordinates of k are in the reciprocal axes of the conventional cell."], "caution": "Some of these results are doubtful; see the notes after them.", "values": {"band_gap_eV": 4.19, "gap_type": "indirect", "valence_top_at": "near k = (0, 0.57, 0)", "conduction_bottom_at": "zone-boundary point k = (0, 0, 1)", "least_direct_gap_eV": 4.37, "least_direct_gap_at": "zone-boundary point k = (0, 0, 1)", "numerical_error_eV": 0.06, "quasiparticle_weight_at_valence_top": 0.78, "quasiparticle_weight_at_conduction_bottom": 0.81, "gap_between_the_same_states_in_r²SCAN_eV": 2.56, "gap_between_the_same_states_with_bare_exchange_eV": 9.3, "band_gap_with_spin_orbit_eV": 4.17, "least_direct_gap_with_spin_orbit_eV": 4.37}, "structure": {"cell": {"a": 5.672, "b": 5.731, "c": 9.7}, "sites": [["Si", "4a", 0, 0, 0], ["Se", "4b", 0.25, 0.2289, 0.1238], ["S", "4b", 0.25, 0.6974, 0.383]], "relaxed_in": "r²SCAN+rVV10", "starting_structure": "a calculated one from the Open Quantum Materials Database"}, "ground_state": {"method": "r²SCAN+rVV10", "program": "dft", "energy_above_hull_meV_per_atom": 15, "band_gap_eV": 2.53, "magnetic_order": "none"}, "notes_on_the_results": {"notes": ["Those differ slightly, which adds to the error of any difference between the runs, and can by itself fail a check.", "G₀W₀ starts from r²SCAN without rVV10, whose gap on this structure is 2.56 eV.", "On 32 k-points, with the screening and the empty bands cut off at 100 eV, G₀W₀'s gap is an unconverged 4.01 eV. Extrapolating the mesh, from 16 and 32 points, changes that by +0.03 eV. Extrapolating the basis, by runs with harder PAW files and cutoffs of up to 260 eV on a coarser mesh, and by a remainder that is fitted to higher cutoffs in small cells, changes it by +0.15 eV. An edge lies between the mesh's points, where the correction is interpolated. The numerical error is about ±0.06 eV, mostly from the basis.", "Spin–orbit coupling changes r²SCAN's gap by under 0.02 eV."]}, "run_times": {"this_property": ["G₀W₀@r²SCAN quasiparticle energies with their ground state, 3 runs (6 atoms, 384 bands, 100 eV screening cutoff): from 8 s (4 k-points) to 23 s (32 k-points) on 4 vCPUs (Intel Xeon), summing to 43 s.", "G₀W₀@r²SCAN quasiparticle energies with their ground state, 3 runs (6 atoms, 4 k-points): from 33 s (411 bands, 105 eV screening cutoff) to 12 min (1,527 bands, 260 eV screening cutoff) on 4 vCPUs (Intel Xeon), summing to 13 min.", "r²SCAN+rVV10 single point with band energies, 2 runs (6 atoms, 72 k-points): 7 s (bands at 9 k-points) and 7 s (bands at 3 k-points) on 4 vCPUs (Intel Xeon).", "r²SCAN single point, 2 runs (6 atoms): 5 s (72 k-points) and 15 s (245 k-points) on 4 vCPUs (AMD EPYC).", "r²SCAN single point with band energies, 2 runs (6 atoms, 72 k-points): 11 s (bands at 11 k-points) and 18 s (bands at 78 k-points) on 4 vCPUs (AMD EPYC).", "r²SCAN+SOC single point with band energies (6 atoms, 72 k-points, with a search for the band edges over many further k-points): 12 s on 16 vCPUs (Intel Xeon).", "r²SCAN single point with band energies (6 atoms, 72 k-points, bands at 3 k-points): 6 s on 4 vCPUs (AMD EPYC).", "Together these used 65 vCPU-minutes."]}}